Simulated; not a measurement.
{"formula": "Rb3La2YS6", "space_group": "C2/m", "property": "band gap", "method": {"name": "HSE06, without phonons or spin–orbit coupling, but for the values that name the coupling", "program": "dft", "known_error": "In our tests on 150 semiconductors to which it gave 1 to 4 eV, HSE06 missed the measured gap by 0.3 eV on average, and was up to about 1 eV too narrow in ionic ones."}, "notes": ["Coordinates of k are in the reciprocal axes of the conventional cell."], "values": {"band_gap_eV": 3.4, "gap_type": "indirect", "valence_top_at": "Γ", "conduction_bottom_at": "zone-boundary point k = (0, 1, 0)", "least_direct_gap_eV": 3.61, "least_direct_gap_at": "zone-boundary point k = (0.5, 0.5, −0.5)", "band_gap_with_spin_orbit_eV": 3.36}, "structure": {"cell": {"a": 7.298, "b": 12.643, "c": 7.982, "beta": 107.77}, "sites": [["Rb", "2a", 0, 0, 0], ["Rb", "4g", 0, 0.332, 0], ["La", "4h", 0, 0.1665, 0.5], ["Y", "2d", 0, 0.5, 0.5], ["S", "4i", 0.2454, 0, 0.6989], ["S", "8j", 0.2267, 0.3394, 0.6984]], "relaxed_in": "r²SCAN+rVV10", "starting_structure": "a calculated one from the Alexandria database"}, "ground_state": {"method": "r²SCAN+rVV10", "program": "dft", "energy_above_hull_meV_per_atom": 7, "band_gap_eV": 2.83, "magnetic_order": "none"}, "notes_on_the_results": {"notes": ["The gap with spin–orbit coupling is HSE06's, less the 0.04 eV that the coupling takes from the gap in r²SCAN on this structure."]}, "run_times": {"this_property": ["HSE06 single point with band energies (12 atoms, 30 k-points, bands at 5 k-points): 12 s on 16 vCPUs (AMD EPYC).", "r²SCAN single point, 2 runs (12 atoms): 12 s (30 k-points) and 25 s (108 k-points) on 4 vCPUs (Intel Xeon).", "r²SCAN single point with band energies, 2 runs (12 atoms, 30 k-points): 6 s (bands at 69 k-points) and 8 s (bands at 47 k-points) on 16 vCPUs.", "r²SCAN single point with band energies (12 atoms, 30 k-points, bands at 15 k-points): 15 s on 4 vCPUs (Intel Xeon).", "r²SCAN+SOC single point with band energies (12 atoms, 30 k-points, with a search for the band edges over many further k-points): 13 s on 16 vCPUs (Intel Xeon).", "Together these used 14 vCPU-minutes.", "Of these, the runs added for a study of the band edges with spin–orbit coupling (methods run: r²SCAN, r²SCAN+SOC) used 11 vCPU-minutes.", "A calculation may also rest on runs that weren't added for it."]}}